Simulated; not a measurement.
{"formula": "Rb6InAs3", "space_group": "P2_1/m", "property": "relaxed structure and formation energy", "method": {"name": "r²SCAN+rVV10", "program": "dft"}, "notes": ["A learned potential took the relaxation's first steps, and DFT finished it. No distortion of lower symmetry was looked for, except any that an order of spins or orbitals brings, so the crystal may be unstable against one.", "The hull is built from a list of measured and predicted phases of these elements, in the same method. Most of those were relaxed by a learned potential and then loosely by DFT, which in a few left the potential's cell as it was.", "A label such as Rb1 counts that element's sites, in the structure's order.", "The formation energy is relative to bcc Rb, fcc In and grey As.", "Our list of phases has no other structure of this formula, so none was compared."], "caution": "Some of these results are doubtful; see the notes after them.", "structure": {"cell": {"a": 10.17, "b": 6.011, "c": 11.815, "beta": 100.96}, "sites": [["Rb", "2e", 0.0325, 0.25, 0.0721], ["Rb", "2e", 0.0573, 0.25, 0.4631], ["Rb", "2e", 0.3679, 0.25, 0.9832], ["Rb", "2e", 0.3851, 0.25, 0.3288], ["Rb", "2e", 0.41, 0.25, 0.6348], ["Rb", "2e", 0.7507, 0.25, 0.2184], ["In", "2e", 0.8259, 0.25, 0.7217], ["As", "2e", 0.0832, 0.25, 0.7759], ["As", "2e", 0.6749, 0.25, 0.8802], ["As", "2e", 0.7096, 0.25, 0.5059]], "relaxed_in": "r²SCAN+rVV10", "before_relaxation": {"source": "a calculated one from the Open Quantum Materials Database", "space_group": "P2_1/m", "cell": {"a": 10.476, "b": 6.141, "c": 12.002, "beta": 101.13}, "sites": [["Rb", "2e", 0.0308, 0.25, 0.0729], ["Rb", "2e", 0.0674, 0.25, 0.4733], ["Rb", "2e", 0.3655, 0.25, 0.9817], ["Rb", "2e", 0.3821, 0.25, 0.3236], ["Rb", "2e", 0.4199, 0.25, 0.6342], ["Rb", "2e", 0.7609, 0.25, 0.2248], ["In", "2e", 0.8246, 0.25, 0.7226], ["As", "2e", 0.0783, 0.25, 0.7791], ["As", "2e", 0.6737, 0.25, 0.8795], ["As", "2e", 0.7101, 0.25, 0.5053]]}}, "values": {"formation_energy_eV_per_atom": -0.555, "energy_above_hull_meV_per_atom": 0, "cohesive_energy_eV_per_atom": 2.24, "band_gap_eV": 0.69, "gap_is_direct": false, "least_direct_gap_eV": 0.74, "density_g_per_cm3": 3.99, "volume_Å3_per_atom": 35.45, "magnetic_order": "none", "dimensions_of_bonding": 3, "is_polar": false, "nearest_neighbours_Å": {"In–As": 2.57, "Rb–Rb": 3.4, "Rb–As": 3.42}, "neighbours": {"Rb1": "5 Rb (4 at 3.46 to 3.76 and 1 at 4.23 Å), 6 As at 3.63 to 4.19 Å and 2 In at 3.96 Å [distorted RbAs₆ trigonal prism]", "Rb2": "5 Rb at 3.40 to 3.95 Å, 6 As at 3.66 to 4.18 Å and 3 In (2 at 4.02 and 1 at 4.20 Å)", "Rb3": "4 As (1 at 3.42, 2 at 3.48 and 1 at 3.56 Å) and 1 Rb at 3.76 Å [RbAs₄ tetrahedron, angles 100 to 120°]", "Rb4": "5 As (1 at 3.56, 2 at 3.81 and 2 at 3.86 Å), 7 Rb at 3.58 to 4.23 Å and 2 In at 3.68 Å", "Rb5": "5 As at 3.54 to 3.99 Å and 6 Rb at 3.58 to 3.97 Å [RbAs₅ trigonal bipyramid]", "Rb6": "4 As (2 at 3.44, 1 at 3.50 and 1 at 3.92 Å) and 6 Rb at 3.62 to 3.97 Å", "In": "3 As (1 at 2.57, 1 at 2.60 and 1 at 2.64 Å) and 6 Rb (2 at 3.68, 2 at 3.96 and 2 at 4.02 Å) [InAs₃ trigonal plane]", "As1, As2 and As3": "1 In at 2.57 to 2.64 Å and 10 Rb at 3.42 to 4.19 Å"}, "lowest_mixture_of_other_formulas": [{"formula": "Rb3InAs2", "space_group": "Ibam", "share_of_atoms": 0.6, "formation_energy_eV_per_atom": -0.586, "structure_is_from": "OQMD"}, {"formula": "Rb3As", "space_group": "P6_3cm", "share_of_atoms": 0.4, "formation_energy_eV_per_atom": -0.42, "structure_is_by_analogy": true}], "energy_above_that_mixture_meV_per_atom": -35}, "notes_on_the_results": {"notes": ["With a gap as narrow as this crystal's, r²SCAN+rVV10 can put the wrong valley lowest, as it does in Ge.", "No moments survive from a start with parallel spins.", "The band gap is indirect, from the zone-boundary point k = (0.5, 0, 0) to Γ. The least direct gap lies at Γ. Here k is in the reciprocal axes of the conventional cell.", "At its size, the gap in r²SCAN+rVV10 is typically 20 to 40% too narrow, by our tests, and can be under half the real one."], "on_the_method": {"known_error": "On compounds with a large volume per atom in our tests, it missed measured formation enthalpies by 0.06 eV per atom and volumes by 1.7% on average. Its competing phases and elements may have used any of our builds. Put on one zero, their energies agreed within 0.13 meV per atom in nine of ten, but about one magnetic run in fifty ended in another state."}}, "run_times": {"relaxation_and_ground_state": ["The learned potential PET-MAD, first guess at the structure, which DFT may not use (20 atoms): 13 s on 4 vCPUs (AMD EPYC).", "r²SCAN+rVV10 single point (20 atoms, 18 k-points, spin-polarised): 12 s on 16 vCPUs (Intel Xeon).", "r²SCAN+rVV10 relaxation, 2 runs (20 atoms): 17 s (60 k-points, 2 steps) and 31 s (32 k-points, 6 steps) on 16 vCPUs (Intel Xeon).", "r²SCAN+rVV10 single point with band energies, 3 runs (20 atoms, 36 k-points): from 13 s (bands at 9 k-points) to 45 s (bands at 92 k-points) on 16 vCPUs (Intel Xeon), summing to 83 s.", "Together these used 39 vCPU-minutes."]}}